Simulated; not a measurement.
{"formula": "YMnGaO5", "space_group": "Pbam", "property": "relaxed structure and formation energy", "method": {"name": "r²SCAN+U (U = 1.7 eV on Mn)", "program": "dft", "known_error": "On oxides and halides with a U in our tests, it missed measured formation enthalpies by 0.03 eV per atom and volumes by 1% on average. Its competing phases and elements may have used any of our builds. Put on one zero, their energies agreed within 0.13 meV per atom in nine of ten, but about one magnetic run in fifty ended in another state."}, "notes": ["A learned potential took the relaxation's first steps, and DFT finished it. No distortion of lower symmetry was looked for, except any that an order of spins or orbitals brings, so the crystal may be unstable against one.", "The hull is built from a list of measured and predicted phases of these elements, in the same method. Most of those were relaxed by a learned potential and then loosely by DFT, which in a few left the potential's cell as it was.", "The energies of the metals with a U, and of O₂, F₂ and Cl₂, each have a shift that is fitted to measured formation enthalpies.", "A label such as O1 counts that element's sites, in the structure's order.", "Our list of phases has no other structure of this formula, so none was compared.", "The relaxed crystal is itself among the listed phases, one from the Materials Project.", "In our tests on oxides, the gap in r²SCAN with a U missed measured ones by 0.5 eV on average, and was about as often too wide as too narrow.", "r²SCAN+U can choose the wrong magnetic order, or give one to a crystal that really has none."], "caution": "Some of these results are doubtful; see the notes after them.", "values": {"formation_energy_eV_per_atom": -2.706, "energy_above_hull_meV_per_atom": 0, "band_gap_eV": 2.31, "gap_is_direct": true, "least_direct_gap_eV": 2.31, "density_g_per_cm3": 5.59, "volume_Å3_per_atom": 10.91, "magnetic_order": "ferromagnetic", "kind_of_order_is_decided_in_this_method": false, "net_moment_μB_per_formula_unit": 3.0, "dimensions_of_bonding": 3, "is_polar": false, "nearest_neighbours_Å": {"Ga–O": 1.87, "Mn–O": 1.88, "Y–O": 2.32}, "neighbours": {"Y": "8 O at 2.32 to 2.47 Å", "Mn": "6 O (2 at 1.88 and 4 at 1.90 Å) [MnO₆ octahedron, angles 83 to 97°]", "Ga": "5 O (1 at 1.87, 2 at 1.92 and 2 at 1.95 Å) [GaO₅ square pyramid]", "O1": "2 Ga at 1.95 Å (97° apart) and 2 Y at 2.32 Å", "O2": "2 Mn at 1.90 Å (97° apart) and 2 Y at 2.33 and 2.43 Å", "O3": "1 Ga at 1.87 Å and 2 Mn at 1.88 Å", "O4": "1 Mn at 1.90 Å, 1 Ga at 1.92 Å (Mn–O–Ga 126°) and 2 Y at 2.36 and 2.47 Å"}, "shortest_distances_of_other_pairs_Å": {"Mn–Mn": 2.82, "Ga–Ga": 2.93, "Y–Mn": 3.29, "Y–Ga": 3.34, "Mn–Ga": 3.4, "Y–Y": 3.46}, "lowest_mixture_of_other_formulas": [{"formula": "Y2Mn2O7", "space_group": "Fd-3m", "share_of_atoms": 0.688, "formation_energy_eV_per_atom": -2.906, "structure_is_from": "the Materials Project"}, {"formula": "Ga2O3", "space_group": "C2/m", "share_of_atoms": 0.312, "formation_energy_eV_per_atom": -2.176, "structure_is_from": "the Materials Project"}], "energy_above_that_mixture_meV_per_atom": -28}, "structure": {"cell": {"a": 7.269, "b": 8.466, "c": 5.672}, "sites": [["Y", "4g", 0.1339, 0.3311, 0], ["Mn", "4e", 0, 0, 0.2516], ["Ga", "4h", 0.1081, 0.646, 0.5], ["O", "4f", 0, 0.5, 0.2719], ["O", "4g", 0.1604, 0.057, 0], ["O", "4h", 0.1508, 0.0697, 0.5], ["O", "8i", 0.106, 0.7948, 0.2438]], "relaxed_in": "r²SCAN+U (U = 1.7 eV on Mn)", "before_relaxation": {"source": "a calculated one from the Materials Project", "space_group": "Pbam", "cell": {"a": 7.272, "b": 8.463, "c": 5.67}, "sites": [["Y", "4g", 0.1339, 0.331, 0], ["Mn", "4e", 0, 0, 0.2515], ["Ga", "4h", 0.1082, 0.6463, 0.5], ["O", "4f", 0, 0.5, 0.2713], ["O", "4g", 0.1603, 0.0572, 0], ["O", "4h", 0.1499, 0.0704, 0.5], ["O", "8i", 0.1067, 0.7954, 0.2435]]}}, "notes_on_the_results": {"notes": ["Through its 8 O, Y shares edges with 3 Y, 4 Mn and 2 Ga, and corners with 2 Y and 4 Ga. Through its 6 O, Mn shares edges with 4 Y and 2 Mn, and corners with 4 Ga. Through its 5 O, Ga shares edges with 2 Y and 1 Ga, and corners with 4 Y and 4 Mn.", "The formation energy is relative to hcp Y (ferromagnetic in r²SCAN, unlike the real metal; the moments lower that metal by about 40 meV per Y atom), Mn's fitted energy, α-Ga and O₂'s fitted energy.", "The magnetic order is undecided, since the lowest states are too close to rank with confidence.", "The gap depends on the order: in r²SCAN+U and on the same k-points, another state, with opposed spins and no net moment, has a gap that is 0.26 eV wider.", "Occupations of the d shells' natural orbitals, out of 1 for each spin, with U = 1.7 eV on Mn: Mn, majority 0.99 × 3, 0.50, 0.47 and minority 0.33 × 2, 0.13 × 2, 0.10.", "The band gap is direct, at Γ. Both edges of the gap belong to the majority spin."]}, "run_times": {"relaxation_and_ground_state": ["The learned potential PET-OMat, first guess at the structure, which DFT may not use (32 atoms): 10 s on 4 vCPUs (AMD EPYC).", "r²SCAN+U single point, 7 runs (32 atoms): from 19 s to 35 s (both of those: 24 k-points, spin-polarised, light settings) on 4 vCPUs (AMD EPYC), summing to 3.0 min.", "r²SCAN+U single point, 19 runs (spin-polarised): from 9 s (32 atoms, 24 k-points, light settings) to 1.8 min (64 atoms, 64 k-points) on 16 vCPUs (AMD EPYC), summing to 11 min.", "r²SCAN+U relaxation, 2 runs (spin-polarised): 25 s (32 atoms, 24 k-points, 6 steps) and 43 s (64 atoms, 18 k-points, 5 steps) on 16 vCPUs (AMD EPYC).", "r²SCAN+U single point with band energies, 3 runs (32 atoms, 128 k-points, spin-polarised): from 35 s (bands at 6 k-points) to 40 s (bands at 36 k-points) on 16 vCPUs (AMD EPYC), summing to 1.9 min.", "Together these used 4.0 vCPU-hours."]}}